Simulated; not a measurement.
{"formula": "SrZn5", "space_group": "Cmcm", "property": "plasma frequency and Fermi velocity", "method": {"name": "r²SCAN", "program": "The DFT code and BoltzTraP2 26.3.1", "known_error": "In our tests on 28 metals, its plasma frequencies missed the measured ones by 13% in the median and were mostly too high, most of all in the magnets Fe and FeSn, at 1.7 and 2.6 times the measured."}, "notes": ["BoltzTraP2 interpolated the bands from 1088 irreducible k-points. The sums over the Fermi surface are at 300 K, without spin–orbit coupling. The plasma frequency is Drude's, unscreened. All electrons are taken to have one mean free path λ, which isn't calculated. Correlations that make electrons heavier are left out."], "values": {"plasma_frequency_eV": 4.56, "rms_fermi_velocity_1e5_m_per_s": 6.59, "resistivity_times_mean_free_path_1e-16_ohm_m2": 16.5, "lowest_plasma_frequency_eV": 4.26, "highest_plasma_frequency_eV": 4.72, "resistivity_times_mean_free_path_along_best_axis_1e-16_ohm_m2": 15.8, "resistivity_times_mean_free_path_along_worst_axis_1e-16_ohm_m2": 17.6}, "structure": {"cell": {"a": 10.337, "b": 8.344, "c": 5.203}, "sites": [["Sr", "4c", 0, 0.1761, 0.25], ["Zn", "4c", 0, 0.5751, 0.25], ["Zn", "8e", 0.2893, 0, 0], ["Zn", "8g", 0.1881, 0.7724, 0.25]], "relaxed_in": "r²SCAN", "starting_structure": "a calculated one from the Alexandria database"}, "ground_state": {"method": "r²SCAN", "program": "dft", "energy_above_hull_meV_per_atom": 0, "magnetic_order": "none"}, "notes_on_the_results": {"notes": ["The plasma frequency is 4.72 eV along c, 4.69 along b and 4.26 along a, with a root mean square of 4.56. On their own k-mesh, these sums have 0.34 states per eV and atom at the Fermi level.", "The resistivity times λ is 15.8 × 10⁻¹⁶ Ω m² along c, 16.2 along b and 17.6 along a, with a harmonic mean of 16.5."]}, "run_times": {"this_property": ["r²SCAN single point with band energies, 7 runs (12 atoms, 200 k-points): from 15 s (bands at 64 k-points) to 61 s (bands at 1,088 k-points) on 16 vCPUs (Intel Xeon), summing to 3.3 min.", "BoltzTraP2, band interpolation and Boltzmann transport, 4 runs (12 atoms, 6 bands): from 6 s (64 irreducible k-points) to 17 s (1,088 irreducible k-points) on 4 vCPUs (AMD EPYC), summing to 39 s.", "Together these used 55 vCPU-minutes."]}}